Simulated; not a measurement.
{"formula": "MoBe22", "space_group": "Fd-3m", "property": "Bader charges", "method": {"name": "r²SCAN, with Bader's analysis of the density", "program": "our DFT code", "known_error": "In our tests on over 100 crystals, our DFT code's and VASP's mean charges of an element differed by 0.01 e in the median, and by about 0.3 e at most, in perchlorates, where our DFT code's match a calculation with all the electrons."}, "notes": ["A Bader charge is not an oxidation state: in a salt it's usually smaller, and in an alloy it also counts how the atoms share the space.", "Our own script averages the atoms' charges, and gives any maximum of the density on a bond between two like atoms of a non-metal or metalloid to those atoms.", "Electrons between the atoms, as in an electride, count as an atom's unless the density has a maximum there."], "caution": "Some of these results are doubtful; see the notes after them.", "values": {"mean_charges_e": {"Mo": -3.43, "Be": null}, "mean_basin_volumes_Å3": {"Mo": 29.3, "Be": 5.1}, "electrons_outside_the_atoms_per_formula_unit": null}, "structure": {"origin_choice": 2, "cell": {"a": 11.557}, "sites": [["Mo", "8a", 0.125, 0.125, 0.125], ["Be", "16c", 0, 0, 0], ["Be", "16d", 0.5, 0.5, 0.5], ["Be", "48f", 0.4903, 0.125, 0.125], ["Be", "96g", 0.0597, 0.0597, 0.3241]], "relaxed_in": "r²SCAN", "starting_structure": "a calculated one from the Materials Project"}, "ground_state": {"method": "r²SCAN", "program": "our DFT code", "energy_above_hull_meV_per_atom": 21, "magnetic_order": "none"}, "notes_on_the_results": {"notes": ["The density has maxima away from the nuclei, whose 14.22 electrons per formula unit belong to no atom.", "Some are so faint that a small change of the density could remove them. Be has +0.80 e with them and about +0.16 without, so its charge is not settled.", "The basins leave out 27% of the cell, where the density is under 0.001 electrons per bohr³ or belongs to no atom."]}, "run_times": {"this_property": ["Our DFT code, r²SCAN single point with Bader charges (46 atoms, 6×6×6 k-mesh): 2.2 min on 16 vCPUs (AMD EPYC)."]}}